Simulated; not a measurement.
{"formula": "Sr2Co2GaC", "space_group": "Immm", "property": "magnetocrystalline anisotropy and orbital moments", "method": {"name": "r²SCAN with spin–orbit coupling, in the projected form, by second variation, summed by tetrahedra", "program": "dft", "known_error": "On 20 ferromagnetic metals in our tests, given their measured structures and orders, it had the measured easy direction for 16 and the anisotropy constant within a factor of two for 10, but another order can reverse its sign. r²SCAN has no unique form for spins that can tilt. On 60 random magnets with small cells, in the DFT code but with smearing, older PAW data and coarser k-meshes, the spin–orbit part in its multicollinear form, which we trust less, differed from the projected form's by a median of 21%, and had the other sign for 6. In the projected form, second variation came within 10% of self-consistent runs for 56 of the 58 of those that had both."}, "notes": ["The anisotropy is for 0 K, and includes the dipolar energy. We haven't tested the orbital moments against measurements.", "The remaining notes are on the crystal's structure and ground state.", "r²SCAN puts the magnetic metals Cr, Fe and Co too low in energy beside many of their compounds, so one that has been made can seem unstable, most of all where that element is among its competing phases.", "r²SCAN can give a metal moments that are too large, or that the real one lacks, and can choose the wrong order."], "values": {"anisotropy_constant_MJ_per_m3": 0.22, "anisotropy_energy_meV_per_magnetic_atom": 0.081, "easy_axis": "c", "hard_axis": "[1 −0.11 0]", "direction_is_clear_of_the_k_point_error": true, "orbital_moments_μB": {"spins along c": {"Co": 0.065}, "spins along [140]": {"Co": 0.058}}}, "structure": {"cell": {"a": 4.164, "b": 6.083, "c": 9.455}, "sites": [["Sr", "4i", 0, 0, 0.3123], ["Co", "4g", 0, 0.2068, 0], ["Ga", "2b", 0, 0.5, 0.5], ["C", "2d", 0.5, 0, 0.5]], "relaxed_in": "r²SCAN", "starting_structure": "a calculated one, made by putting other elements into a structure from the Materials Project or the Crystallography Open Database and relaxing it with the learned potential PET-OMat"}, "ground_state": {"method": "r²SCAN", "program": "dft", "energy_above_hull_meV_per_atom": 93, "magnetic_order": "antiferromagnetic"}, "notes_on_the_results": {"notes": ["In the calculated order, spins are parallel out to 2.52 Å, and opposed in all of the Co–Co pairs at 3.57 Å and in all at 4.16 Å. The real crystal's pattern can be another.", "Spin–orbit coupling is added to the collinear state by second variation. In r²SCAN the spin moments within atomic spheres are Co ±1.14 μB.", "The easiest direction is c. Spins along [140] cost 0.081 meV per magnetic atom more, and along [1 −0.11 0], the hardest, 0.220. The barrier between the first two is K = 0.215 MJ/m³, to within about 0.004 from the k-points and how they are summed. The order has less symmetry than the crystal, and this is for the domain whose spins are reversed by the shortest step along [1 −1 1] and kept by that along [111].", "In meV per magnetic atom, the energy along [140] less that along c is made of +0.084 from spin–orbit coupling in second variation with smearing, +0.002 from removing the smearing and −0.005 from the dipolar fields between the atoms (without a sample's shape). Half the change in each element's spin–orbit energy is Sr +0.010, Co +0.096, Ga −0.029, C +0.002. That splits what two elements cause together equally between them, and would add up to the first part if second order were exact.", "Orbital moments are means over a site's atoms, projected on orthogonalised (Löwdin) atomic orbitals, in second variation, and positive where parallel to the atom's spin.", "The dipolar part is summed over the spin density of the run without spin–orbit coupling. It leaves out each atom's field on itself, taking an atom to be all the points that lie nearest to it. With touching spheres as the atoms, it would be −0.008 meV per magnetic atom, in place of −0.005.", "In its projected form, r²SCAN sees the spin density only along the direction that is being tested, so a tilt of the spins away from that direction has no exchange field.", "The finest k-mesh has 1,400 points. The directions' energies are summed on it by tetrahedra, which have no smearing but converge more slowly with the k-mesh. The density, the spin and orbital moments and the elements' shares have a Gaussian smearing of 0.1 eV. The PAW data and the cutoff, of 561 eV, are the defaults of the DFT code."]}, "run_times": {"this_property": ["r²SCAN single point (12 atoms, 175 k-points, spin-polarised): 73 s on 8 vCPUs (Intel Xeon).", "NumPy and SciPy, dipolar sum over the spin density: 12 s on 8 vCPUs (Intel Xeon).", "r²SCAN single point with force-theorem magnetic anisotropy, continued from the converged state (12 atoms, 175 k-points, 1,400-point k-mesh for the non-self-consistent bands, spin-polarised): 11 min on 8 vCPUs (Intel Xeon).", "Together these used 96 vCPU-minutes."]}}